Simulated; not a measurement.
{"formula": "Ba2GePo2S2", "space_group": "P2_1/m", "property": "Bader charges", "method": {"name": "r²SCAN+rVV10, with Bader's analysis of the density", "program": "our DFT code", "known_error": "In our tests on over 100 crystals, our DFT code's and VASP's mean charges of an element differed by 0.01 e in the median, and by about 0.3 e at most, in perchlorates, where our DFT code's match a calculation with all the electrons."}, "notes": ["A Bader charge is not an oxidation state: in a salt it's usually smaller, and in an alloy it also counts how the atoms share the space.", "Our own script averages the atoms' charges, and gives any maximum of the density on a bond between two like atoms of a non-metal or metalloid to those atoms.", "The values leave out spin–orbit coupling.", "The remaining notes are on the crystal's structure and ground state.", "Nearly all the compounds of Po from which the hull is built are copies of like elements' compounds, so a missing competing phase is likelier than usual.", "The ground state's two gaps alone don't show whether spin–orbit coupling has inverted the bands.", "Without spin–orbit coupling, the gap in r²SCAN+rVV10 of a compound of Pb, Bi or Po can be far wider than the real one, as it is in PbTe and Bi₂Te₃.", "With spin–orbit coupling a gap in r²SCAN+rVV10 is usually too narrow, unless the bands are inverted, so it needn't be nearer the real one than the gap without."], "values": {"mean_charges_e": {"Ba": 1.45, "Ge": 0.77, "Po": -0.71, "S": -1.12}, "mean_basin_volumes_Å3": {"Ba": 27.7, "Ge": 17.1, "Po": 48.5, "S": 29.8}}, "structure": {"cell": {"a": 7.458, "b": 7.122, "c": 9.049, "beta": 107.51}, "sites": [["Ba", "2e", 0.1874, 0.25, 0.0463], ["Ba", "2e", 0.214, 0.25, 0.5553], ["Ge", "2e", 0.7784, 0.25, 0.6904], ["Po", "2e", 0.6093, 0.25, 0.3854], ["Po", "2e", 0.6201, 0.25, 0.9198], ["S", "4f", 0.0204, 0.5077, 0.26]], "relaxed_in": "r²SCAN+rVV10", "starting_structure": "a guess, made by putting other elements into another crystal's structure, with its cell estimated from like compounds, by learned potentials and a fit to DFT's volumes"}, "ground_state": {"method": "r²SCAN+rVV10", "program": "our DFT code", "energy_above_hull_meV_per_atom": 0, "magnetic_order": "none"}, "run_times": {"this_property": ["Our DFT code, r²SCAN+rVV10 single point with Bader charges (14 atoms, 90 k-points): 12 s on 16 vCPUs (AMD EPYC)."]}}